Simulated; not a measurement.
{"step": "SiH3N(CH3)2* → N(CH3)2* + SiH3*", "covered_by": "PF3*, 5 in the cell, or 4.3 a nm²", "face": "CoSi(100)", "about": "Part of a network of reactions for the thermal atomic layer deposition of CoSi on itself. The slab was cut from the crystal at rev-vdW-DF2's lattice (a = 4.419 Å), and is 7.5 Å thick, with its lowest 50% of atoms held and Co and Si outermost. In rev-vdW-DF2 it had the lowest surface energy, by only 1 to 3%, of 29 endings of 6 low-index faces that aren't polar, each in its smallest cell, at chemical potentials midway between those of the film's equilibria with its two neighbouring solids. In rev-vdW-DF2's tests of this slab with Cl, CO and an adatom, a finer k-mesh than the energies' moved an energy of adsorption by up to 0.008 eV (0.5%), a wider cell (where the site was the same) by 0.005 eV (0.3%), and more held layers by 0.01 eV (0.7%), where the percentages are of those energies' mean size. The clean slab has no moment in rev-vdW-DF2, but r²SCAN+rVV10 has a magnetic state that is 20 meV an atom lower, which isn't used.", "method": "Plane-wave PAW DFT in our DFT code. rev-vdW-DF2 made the structures and vibrations, from starts that learned potentials proposed, and r²SCAN+rVV10, optB88-vdW and RPBE are single points on those structures. optB88-vdW is close kin to rev-vdW-DF2, so their agreement shows little. RPBE has no dispersion, so it binds large fragments too weakly, to the slab and to each other. A star marks what is adsorbed. Energies are electronic, with no zero-point energy unless they say so. PET-MAD ran with D3 dispersion. The slab is Co48Si48, with its lowest 48 atoms held, in a cell of 1.17 nm² by 25 Å, with a dipole correction. Its k-mesh is 2×2 shifted for structures and 3×3 for energies, which are extrapolated from a Gaussian smearing of 0.2 eV. Each energy had a search for lower electronic states. rev-vdW-DF2's also tested for a magnet, and the other methods have spin only where it found one. In a bond or a structure the slab's atoms are marked (s) and the layer's (l), and z is from the slab's highest atom under the layer alone. Atoms count as bonded within 1.22 times the sum of their covalent radii plus 0.1 Å, and hollows of different stacking aren't told apart. Wavenumbers are with the slab held still, so by the reduced mass the stretch of a bond to one of its atoms is too low, by up to about half where that atom is much the lighter. The layer is held still too, so the stretch of a heavy atom's bond to one of its light atoms can be several times too low. The layer's copies are spectators, and whatever the equation names is added to them. Every structure has that same count, which stay whole on the slab but are arranged anew, and its energy is taken against the layer alone, as its own search arranged it, which needn't be the lowest way. What is added can squeeze the spectators into the rest of a small cell, which can cost more than on a wide face at this coverage. Only a metal atom that is added, bare or in a complex, may bond to spectators, and not if one of its ligands is their like. Any other bond to one counts as another species, and so as another step. Whether such a layer would form, or last at a process's temperature, isn't tested here. Each reactant and product is at its lowest found, in a cell of its own with the whole layer. But SiH3N(CH3)2* was sought by landing the free molecule, so a lower form may lie behind a barrier. A path may pass through such a form, and the values still count from the given one.", "the_layer_alone_in_rev-vdW-DF2": {"copies_by_their_bonds": {"P to 1 Co": 5}}, "search": "The learned potential PET-MAD began 18 scans and 40 guesses with the bonds half made, tried tops in 112 further arrangements of the spectators, and refined the lowest. DFT tried 1 of its lowest paths, and a lower one may exist. Moves between sites, of the spectators too, are taken to be faster than the step.", "known_errors": ["Against 15 barriers of small molecules on Ru, Rh, Ir and NiAl, derived from measurements (three are those of functionals that match molecular beams, one of them RPBE), the mean absolute error was 0.41 eV (46% of the mean size) in rev-vdW-DF2, 0.50 (55%) in r²SCAN+rVV10, 0.35 (39%) in optB88-vdW and 0.16 (18%) in RPBE. On average rev-vdW-DF2 put the 7 from the gas 0.56 eV (77%) too low, the 5 splittings on the surface 0.29 eV (31%) too low and the 3 recombinations 0.28 eV (22%) too high. In rev-vdW-DF2, 29 differences between them of over 0.2 eV (0.87 on average) were 58% off, and 86% had the right sign. So rev-vdW-DF2 missed our pass mark (0.2 eV and 25%, with differences under 50% off and 85% right in sign). RPBE met it. Trends between faces are barely tested. No measured case had a halogen, a precursor or a large ligand, or was on Mo or a silicide.", "That check is of clean faces. Among spectators only two values were checked, water's binding among O on Ru and CO's barrier to burning among O on Rh (with 0.44 of a layer, against the measured 0.5), and the mean absolute error was 0.18 eV (20% of the mean size) in rev-vdW-DF2, 0.33 (37%) in r²SCAN+rVV10, 0.18 (21%) in optB88-vdW and 0.27 (30%) in RPBE. These are too few for a pass.", "A lower arrangement may exist. A fragment that is no step's reactant has seldom had such a start.", "Of 161 random states and tops on covered faces, a search twice as long from another seed found one lower by over 0.1 eV for 29 (18%), by 1.12 eV at most, and only a higher one for 25. It found one for 1 of the 2 that had none.", "In 14 random cases with no spin in the narrower cells, VASP's r²SCAN+rVV10 gave the saddles' heights over their two ends within 0.008 eV of this program's on average (1.0% of their mean size), and 0.04 eV at worst."], "outcome": "On the lowest proposed path DFT couldn't converge this step's saddle, so the barrier is only an estimate, which may be too high or too low. The top is no stationary point: DFT relaxed it with its reacting coordinates held where PET-MAD's path was highest, and with springs on any other bond within the adsorbate that was about to part. ", "top_above_the_reactants_eV": {"clean": {"r²SCAN+rVV10": 1.12, "RPBE": 1.05}}, "top_above_the_free_molecule_eV": {"clean": {"r²SCAN+rVV10": -1.23, "optB88-vdW": -0.94, "RPBE": 0.24}}, "entrance": "PET-MAD pressed the molecule through the layer onto the slab and lifted it off in several ways, and DFT relaxed only the highest point of the lowest one or two, with the height of its centre held and springs that keep its bonds from stretching far, which can raise it. A point whose layer then moved by over 0.8 Å is passed over, so the easiest way in may be lower. It lay 3.8 Å from the slab, and at -0.32 eV against the free molecule in rev-vdW-DF2. So no clear barrier over the gas was seen, but the potential may hide one further in. The layer moved by up to 0.3 Å in that relaxation, so a point further in may lie higher.", "in_rev-vdW-DF2": {"apart": {"SiH3N(CH3)2*": "Si to 1 Co; H to 1 Co", "SiH3*": "Si to 2 Co and 2 Si; H to 1 Co"}, "at_the_top": {"bonds_to_the_slab_Å": {"N5–Co(s)": [2.14], "N5–Si(s)": [2.27], "Si10–Co(s)": [2.15, 2.57], "Si10–Si(s)": [2.78, 2.86], "H12–Co(s)": [1.56]}, "own_bonds_Å": {"C1–N5": 1.48, "N5–C6": 1.48, "N5–Si10": 2.19, "Si10–H11": 1.48, "Si10–H12": 1.77, "Si10–H13": 1.49}, "bader_charge_e": 0.09, "bader_charges_e": {"C1": 0.31, "N5": -1.19, "C6": 0.31, "Si10": 2.15}, "work_function_eV": {"the_layer_alone": 5.52, "with_it": 5.08}, "wavenumbers_cm-1": "284i 124 154 178 220 226 251 282 333 354 379 460 489 508 761 804 886 901 1003 1026 1077 1134 1141 1181 1382 1407 1415 1443 1461 1467 1636 2195 2219 2941 2970 3043 3046 3049 3123", "to_the_nearest_spectators_Å": ["H7–P(l) 2.56", "H3–P(l) 2.60", "H11–P(l) 2.78"]}}, "doubts": ["Some of these results are doubtful; see the notes after them."], "notes_on_the_results": {"doubts": ["In rev-vdW-DF2 2 of 6 starts of SiH3N(CH3)2* didn't stay as they were. The lowest of those became SiH2N(CH3)2* + H*, 0.09 eV below the given state, which may be short-lived.", "In rev-vdW-DF2 2 of 5 starts of SiH3N(CH3)2* on the clean face didn't stay as they were. The lowest of those became SiH2N(CH3)2* + H*, 0.10 eV below the given state, which may be short-lived.", "On PET-MAD 37 of 112 starts of SiH3N(CH3)2* on the clean face broke up, so it may split as it lands. Its state is only the lowest that stayed whole."]}, "run_times": ["a search for a fragment's layers with the learned potential PET-MAD (132 atoms): 3,594 s on 16 vCPUs (AMD EPYC).", "anneals by molecular dynamics, and relaxations with a learned potential, and not DFT (116 atoms): 90 s on one shared H100.", "relaxations with a learned potential, and not DFT (116 atoms): 2 s on one shared H100.", "rev-vdW-DF2 relaxation of a slab in our DFT code, 5 runs (116 atoms): 132 to 325 s each on 16 vCPUs (AMD EPYC, Intel Xeon).", "rev-vdW-DF2 single point on a slab in our DFT code, with a search for lower electronic states, 3 runs (116 to 129 atoms): 25 to 1,161 s each on 16 vCPUs (AMD EPYC, Intel Xeon).", "a search for a fragment's poses with the learned potential PET-MAD (109 atoms): 1,378 s on 16 vCPUs (AMD EPYC).", "a search for a step's saddles with the learned potential PET-MAD, 2 runs (109 to 129 atoms): 2,637 to 3,776 s each on 16 vCPUs (AMD EPYC).", "a search for a fragment's poses among spectators with the learned potential PET-MAD (129 atoms): 2,263 s on 16 vCPUs (Intel Xeon).", "rev-vdW-DF2 search for a saddle and its ends in our DFT code, with the learned potential PET-MAD choosing the steps (129 atoms): 2,316 s on 16 vCPUs (Intel Xeon).", "r²SCAN+rVV10 single point on a slab in our DFT code, with a search for lower electronic states, 2 runs (116 to 129 atoms): 342 to 473 s each on 16 vCPUs (Intel Xeon).", "optB88-vdW single point on a slab in our DFT code, with a search for lower electronic states, 2 runs (116 to 129 atoms): 99 to 128 s each on 16 vCPUs (AMD EPYC).", "RPBE single point on a slab in our DFT code, with a search for lower electronic states, 2 runs (116 to 129 atoms): 47 to 107 s each on 16 vCPUs (AMD EPYC, Intel Xeon).", "rev-vdW-DF2 force constants of an adsorbate by finite differences in our DFT code, 3 runs (129 atoms): 486 to 1,002 s each on 16 vCPUs (AMD EPYC, Intel Xeon)."]}